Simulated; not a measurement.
{"formula": "Pd13As2", "space_group": "P-1", "property": "relaxed structure and formation energy", "method": {"name": "r²SCAN", "program": "dft", "known_error": "On alloys and other crystals with few anions or none in our tests, it missed measured formation enthalpies by 0.05 eV per atom and volumes by 1.5% on average. Its competing phases and elements may have used any of our builds. Put on one zero, their energies agreed within 0.13 meV per atom in nine of ten, but about one magnetic run in fifty ended in another state."}, "notes": ["A learned potential took the relaxation's first steps, and DFT finished it. No distortion of lower symmetry was looked for, except any that an order of spins or orbitals brings, so the crystal may be unstable against one.", "The hull is built from a list of measured and predicted phases of these elements, in the same method. Most of those were relaxed by a learned potential and then loosely by DFT, which in a few left the potential's cell as it was.", "In our tests the cohesive energies of 22 transition metals missed by 0.4 eV per atom on average, and a compound carries its elements' errors in proportion.", "The states at the Fermi level are averaged over about 0.1 eV.", "A label such as Pd1 counts that element's sites, in the structure's order.", "Our list of phases has no other structure of this formula, so none was compared."], "structure": {"cell": {"a": 5.05, "b": 6.537, "c": 7.532, "alpha": 68.83, "beta": 80.22, "gamma": 81.48}, "sites": [["Pd", "1a", 0, 0, 0], ["Pd", "2i", 0.0463, 0.4299, 0.7046], ["Pd", "2i", 0.2333, 0.18, 0.2107], ["Pd", "2i", 0.2498, 0.5957, 0.9455], ["Pd", "2i", 0.2577, 0.0008, 0.6411], ["Pd", "2i", 0.4512, 0.3819, 0.3949], ["Pd", "2i", 0.4879, 0.7987, 0.1397], ["As", "2i", 0.1799, 0.7869, 0.4247]], "relaxed_in": "r²SCAN", "before_relaxation": {"source": "a calculated one from the Alexandria database", "space_group": "P-1", "cell": {"a": 5.093, "b": 6.621, "c": 7.578, "alpha": 68.88, "beta": 79.79, "gamma": 81.4}, "sites": [["Pd", "1a", 0, 0, 0], ["Pd", "2i", 0.0481, 0.4266, 0.7045], ["Pd", "2i", 0.2274, 0.181, 0.2131], ["Pd", "2i", 0.2509, 0.5954, 0.9459], ["Pd", "2i", 0.2653, 0.0004, 0.6437], ["Pd", "2i", 0.4496, 0.3837, 0.3951], ["Pd", "2i", 0.4847, 0.7996, 0.1408], ["As", "2i", 0.1737, 0.7883, 0.4308]]}}, "values": {"formation_energy_eV_per_atom": -0.178, "energy_above_hull_meV_per_atom": 40, "cohesive_energy_eV_per_atom": 4.11, "band_gap_eV": 0.0, "states_at_fermi_level_per_eV_per_atom": 0.59, "unenhanced_sommerfeld_coefficient_mJ_per_K2_per_mol_of_atoms": 1.39, "density_g_per_cm3": 11.19, "volume_Å3_per_atom": 15.17, "magnetic_order": "none", "dimensions_of_bonding": 3, "is_polar": false, "nearest_neighbours_Å": {"Pd–As": 2.39, "Pd–Pd": 2.67}, "neighbours": {"Pd1 and Pd4": "12 Pd at 2.71 to 3.03 Å", "Pd2 and Pd5": "2 As at 2.45 to 2.61 Å and 10 Pd at 2.71 to 3.04 Å [more As from 3.23 Å]", "Pd3": "2 As at 2.52 and 3.21 Å and 11 Pd at 2.67 to 3.04 Å", "Pd6": "2 As at 2.39 and 2.86 Å and 9 Pd at 2.67 to 2.91 Å [1 more As at 3.42 Å]", "Pd7": "1 As at 2.41 Å and 10 Pd at 2.72 to 2.98 Å", "As": "11 Pd (8 at 2.39 to 2.86 and 3 at 3.21 to 3.23 Å)"}, "lowest_mixture_of_other_formulas": [{"formula": "Pd5As", "space_group": "C2/m", "share_of_atoms": 0.8, "formation_energy_eV_per_atom": -0.273, "structure_is_from": "the Materials Project"}, {"formula": "Pd", "share_of_atoms": 0.2}], "energy_above_that_mixture_meV_per_atom": 40}, "notes_on_the_results": {"notes": ["The formation energy is relative to fcc Pd (ferromagnetic in r²SCAN, unlike the real metal; the moments lower that metal by about 10 meV per Pd atom) and black As (not its usual form).", "The relaxed crystal is itself among the listed phases, one from Alexandria.", "No lower state came from starting with parallel or opposed spins."]}, "run_times": {"relaxation_and_ground_state": ["The learned potential PET-MAD, first guess at the structure, which DFT may not use (15 atoms): 13 s on 4 vCPUs (AMD EPYC).", "r²SCAN single point, 14 runs: from 10 s (15 atoms, 150 k-points, light settings) to 86 s (30 atoms, 84 k-points, spin-polarised, light settings) on 16 vCPUs, summing to 7.4 min.", "r²SCAN relaxation (15 atoms, 180 k-points, 6 steps): 40 s on 16 vCPUs (Intel Xeon).", "r²SCAN single point with band energies (15 atoms, 200 k-points, bands at 504 k-points): 2.1 min on 16 vCPUs (Intel Xeon).", "Together these used 2.7 vCPU-hours."]}}